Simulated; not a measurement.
{"series": "Exchange of NMe2 in SiMe3(NMe2) with a co-reactant, in the gas", "what_changes": "the co-reactant", "about": "These values are gathered from the members' own records, and the series may have further members that aren't given here. A pair of members is compared in the methods that have both. The methods disagree on it if two put it in opposite orders, each by more than any stated margin, and it's otherwise too close to tell if one is within that margin. Signs are counted likewise. A percentage is null where the mean size is within the margin. Agreement between methods doesn't show that they're right.", "quantities": [{"quantity": "the reaction's enthalpy at 298 K, in kJ/mol", "methods_and_checks": ["Single points, in Gaussian bases, on PBE0-D3(BJ) structures, with shared vibrational and spin–orbit terms. CCSD(T) is in a triple-zeta basis, with MP2's correction to quadruple zeta. A member may never have been made. The check that follows covers only the members that are marked as within it. On 30 measured exchange enthalpies (nearly all the mean, per ligand, of replacing all of a centre's halides, methyls or hydrides with HF or water), ωB97M-V is off by a mean of 5 kJ/mol (11%), and passes the marks that were set beforehand."], "members": [{"member": "HF, which leaves F on the centre and gives H–NMe2", "ωB97M-V": -95.1, "PBE0-D3(BJ)": -90.4, "r²SCAN-D4": -100.6, "ωB97M(2)": -94.0, "CCSD(T)": -92.5}, {"member": "NH3, which leaves NH2 on the centre and gives H–NMe2", "ωB97M-V": 1.3, "PBE0-D3(BJ)": 1.1, "r²SCAN-D4": 0.0, "ωB97M(2)": 1.5, "CCSD(T)": 2.4}, {"member": "H2O, which leaves OH on the centre and gives H–NMe2", "ωB97M-V": -44.6, "PBE0-D3(BJ)": -42.0, "r²SCAN-D4": -48.5, "ωB97M(2)": -44.4, "CCSD(T)": -43.4}], "agreement": {"margin": 4.0, "all methods": {"on_each_member's_sign": {"agree": 2, "disagree": 0, "too_close_to_tell": 1}, "on_each_pair's_order": {"agree": 3, "disagree": 0}}, "PBE0-D3(BJ) against ωB97M-V": {"on_each_member's_sign": {"agree": 2, "disagree": 0, "too_close_to_tell": 1}, "on_each_pair's_order": {"agree": 3, "disagree": 0}, "mean_difference": 2.37, "mean_absolute_difference_as_percent_of_the_mean_size": 5.3, "mean_absolute_difference_in_changes_between_members_as_percent_of_their_mean_size": 5.1}, "r²SCAN-D4 against ωB97M-V": {"on_each_member's_sign": {"agree": 2, "disagree": 0, "too_close_to_tell": 1}, "on_each_pair's_order": {"agree": 3, "disagree": 0}, "mean_difference": -3.57, "mean_absolute_difference_as_percent_of_the_mean_size": 7.6, "mean_absolute_difference_in_changes_between_members_as_percent_of_their_mean_size": 4.4}, "ωB97M(2) against ωB97M-V": {"on_each_member's_sign": {"agree": 2, "disagree": 0, "too_close_to_tell": 1}, "on_each_pair's_order": {"agree": 3, "disagree": 0}, "mean_difference": 0.5, "mean_absolute_difference_as_percent_of_the_mean_size": 1.1, "mean_absolute_difference_in_changes_between_members_as_percent_of_their_mean_size": 0.9}, "CCSD(T) against ωB97M-V": {"on_each_member's_sign": {"agree": 2, "disagree": 0, "too_close_to_tell": 1}, "on_each_pair's_order": {"agree": 3, "disagree": 0}, "mean_difference": 1.63, "mean_absolute_difference_as_percent_of_the_mean_size": 3.5, "mean_absolute_difference_in_changes_between_members_as_percent_of_their_mean_size": 1.6}}}, {"quantity": "the saddle point's enthalpy over the separate reactants at 298 K, in kJ/mol", "methods_and_checks": ["Single points, in Gaussian bases, on PBE0-D3(BJ) structures, with shared vibrational and spin–orbit terms. CCSD(T) is in a triple-zeta basis, with MP2's correction to quadruple zeta. A member may never have been made. The check that follows covers only the members that are marked as within it. A check on 9 measured activation energies (of β-hydride elimination from alkyls of B, Al and Ga, and of the decay of SiH4, Si2H6 and GeH4) missed its marks, as only 5 gave a saddle in PBE0. With ωB97M-V added for such saddles, 9 of the same cases give one, and ωB97M-V is off by a mean of 10 kJ/mol (6.3%), and most on Si2H6, whose saddle lies under its products. Its changes between like molecules are 83% off, and too few are clear for a verdict. Any complex of the two reactants isn't calculated here. Where a Lewis acid meets a base such as NH3 or H2O, the barrier from their complex can be higher by 100 kJ/mol or more."], "members": [{"member": "HF, which leaves F on the centre and gives H–NMe2", "ωB97M-V": 8.5, "PBE0-D3(BJ)": 10.0, "r²SCAN-D4": 1.9, "ωB97M(2)": 11.2, "CCSD(T)": 17.1}, {"member": "NH3, which leaves NH2 on the centre and gives H–NMe2", "ωB97M-V": 133.1, "PBE0-D3(BJ)": 122.9, "r²SCAN-D4": 121.8, "ωB97M(2)": 134.9, "CCSD(T)": 133.3}, {"member": "H2O, which leaves OH on the centre and gives H–NMe2", "ωB97M-V": 79.3, "PBE0-D3(BJ)": 76.0, "r²SCAN-D4": 70.0, "ωB97M(2)": 81.1, "CCSD(T)": 82.7}], "agreement": {"margin": 4.0, "all methods": {"on_each_member's_sign": {"agree": 2, "disagree": 0, "too_close_to_tell": 1}, "on_each_pair's_order": {"agree": 3, "disagree": 0}}, "PBE0-D3(BJ) against ωB97M-V": {"on_each_member's_sign": {"agree": 3, "disagree": 0}, "on_each_pair's_order": {"agree": 3, "disagree": 0}, "mean_difference": -4.0, "mean_absolute_difference_as_percent_of_the_mean_size": 6.8, "mean_absolute_difference_in_changes_between_members_as_percent_of_their_mean_size": 9.4}, "r²SCAN-D4 against ωB97M-V": {"on_each_member's_sign": {"agree": 2, "disagree": 0, "too_close_to_tell": 1}, "on_each_pair's_order": {"agree": 3, "disagree": 0}, "mean_difference": -9.07, "mean_absolute_difference_as_percent_of_the_mean_size": 12.3, "mean_absolute_difference_in_changes_between_members_as_percent_of_their_mean_size": 3.8}, "ωB97M(2) against ωB97M-V": {"on_each_member's_sign": {"agree": 3, "disagree": 0}, "on_each_pair's_order": {"agree": 3, "disagree": 0}, "mean_difference": 2.1, "mean_absolute_difference_as_percent_of_the_mean_size": 2.9, "mean_absolute_difference_in_changes_between_members_as_percent_of_their_mean_size": 0.7}, "CCSD(T) against ωB97M-V": {"on_each_member's_sign": {"agree": 3, "disagree": 0}, "on_each_pair's_order": {"agree": 3, "disagree": 0}, "mean_difference": 4.07, "mean_absolute_difference_as_percent_of_the_mean_size": 5.5, "mean_absolute_difference_in_changes_between_members_as_percent_of_their_mean_size": 6.7}}}]}